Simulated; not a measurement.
{"step": "Ti(CH3)2Cp2* + H* → Ti(CH3)2(Cp)* + CpH*", "abbreviations": {"CpH": "cyclopentadiene, C5H6", "Cp": "cyclopentadienyl, C5H5"}, "face": "Ti₅Si₃(0001)", "about": "Part of a network of reactions for the thermal atomic layer deposition of Ti5Si3 on itself. The slab was cut from the crystal at rev-vdW-DF2's lattice (a = 7.444, c = 5.105 Å), and is 7.7 Å thick, with its lowest 53% of atoms held and Si and Ti outermost. In rev-vdW-DF2 it had the lowest surface energy of 13 endings of 3 low-index faces that aren't polar, each in its smallest cell, at chemical potentials midway between those of the film's equilibria with its two neighbouring solids. It's a magnet in rev-vdW-DF2, with up to 0.3 μB on an atom, and the learned potentials that proposed its structures take no spin. In rev-vdW-DF2's tests of this slab with Cl, CO and an adatom, a finer k-mesh than the energies' moved an energy of adsorption by up to 0.005 eV (0.2%), and more held layers by 0.08 eV (3.8%), where the percentages are of those energies' mean size. The moments lie in the slab's held underside, and the calculated crystal has none. They vary by a few μB a cell with the method and the k-mesh, at little cost in energy. r²SCAN+rVV10 would make the clean slab a stronger magnet, and 10 meV an atom lower than without spin, but that state isn't used.", "method": "Plane-wave PAW DFT in our DFT code. rev-vdW-DF2 made the structures and vibrations, from starts that learned potentials proposed, and r²SCAN+rVV10, optB88-vdW and RPBE are single points on those structures. optB88-vdW is close kin to rev-vdW-DF2, so their agreement shows little, and RPBE has no dispersion, so it binds large fragments too weakly. A star marks what is adsorbed. Each fragment is alone in its cell on a clean face, where a film that grows is crowded and rough. Energies are electronic, with no zero-point energy unless they say so. The slab is Ti54Si36, with its lowest 48 atoms held, in a cell of 1.44 nm² by 27.5 Å, with a dipole correction. Its k-mesh is 2×2 shifted for structures and 2×2 shifted for energies, which are extrapolated from a Gaussian smearing of 0.2 eV. Each energy had a search for lower electronic states. rev-vdW-DF2's also tested for a magnet, and the other methods have spin only where it found one. Wavenumbers are with the slab held still, so by the reduced mass the stretch of a bond to one of its atoms is too low, by up to about half where that atom is much the lighter. Reactants and products are each at their lowest found, and apart, from runs that aren't among those timed here. For a metal complex that any cycle doses, a whole silane, H2, O2, O3 and N2O, that is only among the forms in which it lands from the gas. Atoms count as bonded within 1.22 times the sum of their covalent radii plus 0.1 Å, and hollows of different stacking aren't told apart.", "search": "The learned potential PET-MAD began 64 scans, and refined the lowest. Another learned potential climbed from 32 copies of the lowest tops. DFT tried 3 of the lowest paths, and a lower one may exist. Moves between sites and conformers are taken to be faster than the step. One calculator jumped between all these structures, which is the likely cause of any warning on its trajectory's energy.", "known_errors": ["Against 15 barriers of small molecules on Ru, Rh, Ir and NiAl, derived from measurements (three are those of functionals that match molecular beams, one of them RPBE), the mean absolute error was 0.41 eV (46% of the mean size) in rev-vdW-DF2, 0.50 (55%) in r²SCAN+rVV10, 0.35 (39%) in optB88-vdW and 0.16 (18%) in RPBE. On average rev-vdW-DF2 put the 7 from the gas 0.56 eV (77%) too low, the 5 splittings on the surface 0.29 eV (31%) too low and the 3 recombinations 0.28 eV (22%) too high. In rev-vdW-DF2, 29 differences between them of over 0.2 eV (0.87 on average) were 58% off, and 86% had the right sign. So rev-vdW-DF2 missed our pass mark (0.2 eV and 25%, with differences under 50% off and 85% right in sign). RPBE met it. Trends between faces are barely tested. No measured case had a halogen, a precursor or a large ligand, or was on Mo or a silicide.", "In all 26 whole reactions that were checked against tabulated enthalpies (of metal halides, carbonyls and RuO₄), all four methods put the way from the gaseous precursor to the film too far uphill, by a mean 1.6 to 1.9 eV a molecule (47% to 57% of the mean size). Their spread doesn't show this error, and how it's shared among the steps is unknown.", "A random 162 steps were searched again on PET-MAD alone, about three times as hard and from another seed. In rev-vdW-DF2 its top was over 0.1 eV lower (about 14% of a typical barrier) in 24, and that much higher in 11. Only 10 of the lower ones were converged saddles that lead to the products, and those were at most 0.5 eV lower.", "As a test of the program alone, VASP made r²SCAN+rVV10 single points on the same structures for 1099 steps of smaller fragments without spin. Its barriers differed from our DFT code's by a mean 0.004 eV (0.6% of their mean size), and by at most 0.03."], "outcome": "On the lowest proposed path DFT couldn't converge this step's saddle, so the barrier is only an estimate, which may be too high or too low. The top is no stationary point: DFT relaxed it with its reacting coordinates held where PET-MAD's path was highest, and with springs on any other bond within the adsorbate that was about to part. ", "reaction_energy_eV": {"rev-vdW-DF2": -1.13, "r²SCAN+rVV10": -1.02, "optB88-vdW": -0.8, "RPBE": -0.08, "range": "1.05 eV, 139% of their mean size (0.33 eV without RPBE)", "signs": "agree"}, "in_rev-vdW-DF2": {"apart": {"Ti(CH3)2Cp2*": "C to 1 Ti (×2); C to 3 Ti; H to 1 Ti", "H*": "H to 3 Ti", "Ti(CH3)2(Cp)*": "Ti to 3 Si and 4 Ti; C to 1 Ti (×4); H to 1 Ti; C to 3 Ti", "CpH*": "C to 2 Ti (×2); C to 1 Ti (×2); C to 1 Si and 1 Ti; H to 1 Ti"}, "at_the_top": {"bonds_to_the_slab_Å": {"Ti1–Si(s)": [2.96], "C10–Ti(s)": [2.37, 2.39, 2.44], "H11–Ti(s)": [1.99], "C12–Ti(s)": [2.25], "C18–Ti(s)": [2.24], "H30–Si(s)": [1.74], "H30–Ti(s)": [1.91, 1.93]}, "own_bonds_Å": {"Ti1–C2": 2.14, "Ti1–C6": 2.14, "C10–H11": 1.18, "Ti1–C12": 2.57, "C10–C12": 1.49, "C12–C14": 1.43, "C14–C16": 1.38, "C10–C18": 1.49, "C16–C18": 1.43, "Ti1–C20": 2.4, "Ti1–C22": 2.37, "C20–C22": 1.42, "Ti1–C24": 2.37, "C22–C24": 1.42, "Ti1–C26": 2.39, "C24–C26": 1.42, "Ti1–C28": 2.42, "C20–C28": 1.42, "C26–C28": 1.42}, "bader_charge_e": -1.34, "bader_charges_e": {"Ti1": 1.66, "C2": -0.36, "C6": -0.41, "C10": -0.47, "C12": -0.35, "C14": -0.03, "C16": -0.02, "C18": -0.24, "C20": -0.15, "C22": -0.12, "C24": -0.11, "C26": -0.13, "C28": -0.14}, "work_function_eV": {"clean": 4.54, "with_it": 4.2}, "d_band_centre_of_the_bonded_atoms_when_clean_eV": 1.02, "moment_of_the_cell_μB": {"clean": 1.9, "with_it": 2.83}, "largest_move_of_a_slab_atom_Å": 0.23}}, "notes": ["Ti(CH3)2Cp2* is taken as it lands from the gas, with no full bond from its Ti to the slab. A form with one may be much lower, and may be the one in which it lands on another face."], "doubts": ["Some of these results are doubtful; see the notes after them."], "notes_on_the_results": {"doubts": ["Ti(CH3)2Cp2* has no spin in r²SCAN+rVV10, which would make the slab a stronger magnet. Its energy includes rev-vdW-DF2's change with spin less the clean slab's, of -0.02 eV.", "Ti(CH3)2Cp2* had the program's warning on its electronic state: unconfirmed state.", "H* has no spin in r²SCAN+rVV10, which would make the slab a stronger magnet. Its energy includes rev-vdW-DF2's change with spin less the clean slab's, of -0.03 eV.", "H* had the program's warning on its electronic state: changed order, unconfirmed state.", "Ti(CH3)2(Cp)* has no spin in r²SCAN+rVV10, which would make the slab a stronger magnet. Its energy includes rev-vdW-DF2's change with spin less the clean slab's, of -0.02 eV.", "Ti(CH3)2(Cp)* had the program's warning on its electronic state: unconfirmed state.", "CpH* has no spin in r²SCAN+rVV10, which would make the slab a stronger magnet. Its energy includes rev-vdW-DF2's change with spin less the clean slab's, of -0.01 eV.", "CpH* had the program's warning on its electronic state: unconfirmed state.", "The top has no spin in r²SCAN+rVV10, which would make the slab a stronger magnet. Its energy includes rev-vdW-DF2's change with spin less the clean slab's, of -0.02 eV.", "The top had the program's warning on its electronic state: unconfirmed state."]}, "run_times": ["a search for a fragment's poses with the learned potential PET-MAD (119 atoms): 1,800 s on 16 vCPUs (Intel Xeon).", "a search for a step's saddles with the learned potential PET-MAD (120 atoms): 5,362 s on 16 vCPUs (Intel Xeon).", "rev-vdW-DF2 search for a saddle and its ends in our DFT code, with the learned potential PET-MAD choosing the steps (120 atoms): 21,303 s on 16 vCPUs (AMD EPYC).", "rev-vdW-DF2 relaxation of a slab in our DFT code (90 atoms): 550 s on 16 vCPUs (Intel Xeon).", "rev-vdW-DF2 single point on a slab in our DFT code, with a search for lower electronic states, 5 runs (90 to 120 atoms): 37 to 2,055 s each on 16 vCPUs (AMD EPYC, Intel Xeon).", "r²SCAN+rVV10 single point on a slab in our DFT code, with a search for lower electronic states, 2 runs (90 to 120 atoms): 142 to 315 s each on 16 vCPUs (AMD EPYC, Intel Xeon).", "optB88-vdW single point on a slab in our DFT code, with a search for lower electronic states, 2 runs (90 to 120 atoms): 834 to 1,523 s each on 16 vCPUs (AMD EPYC).", "RPBE single point on a slab in our DFT code, with a search for lower electronic states, 2 runs (90 to 120 atoms): 937 to 1,570 s each on 16 vCPUs (AMD EPYC, Intel Xeon).", "searches for saddles and their ends with a learned potential, and not DFT (120 atoms): 39 s on one shared H100.", "rev-vdW-DF2 force constants of an adsorbate by finite differences in our DFT code, 5 runs (120 atoms): 1,278 to 3,083 s each on 16 vCPUs (AMD EPYC, Intel Xeon)."]}